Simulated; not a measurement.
{"formula": "IrSbS", "space_group": "Pca2_1", "property": "spontaneous polarisation and its reversal", "method": {"name": "r²SCAN, with a search for a non-polar structure from which the Berry phase could be followed, at 0 K", "program": "The DFT code, with our own scripts for that search", "known_error": "The error of these figures isn't known, since our tests against measurement counted no such run."}, "notes": ["Of six far references that were found, DFT was given only the two that a learned potential, PET-OMat, chose after relaxing each itself. No value here is the potential's.", "References were sought only in the crystal's primitive cell. An antipolar order that needs a larger cell wasn't tried, and could lie far lower, even below the crystal.", "The search can miss a real ferroelectric, as in our tests it did NaNO₂, which reverses by turning its groups.", "The values leave out spin–orbit coupling.", "The remaining notes are on the crystal's structure and ground state.", "The gap in r²SCAN is typically 20 to 30% too narrow, by our tests."], "caution": "Some of these results are doubtful; see the notes after them.", "structure": {"cell": {"a": 6.079, "b": 6.066, "c": 6.079}, "sites": [["Ir", "4a", 0.0093, 0.2347, 0], ["Sb", "4a", 0.1194, 0.6344, 0.1166], ["S", "4a", 0.118, 0.1266, 0.3795]], "relaxed_in": "r²SCAN", "starting_structure": "a calculated one from the Materials Project"}, "values": {"spontaneous_polarisation_μC_per_cm2": null, "switching_barrier_upper_bound_meV_per_atom": null, "polar_well_depth_upper_bound_meV_per_atom": null, "ideal_switching_field_upper_bound_MV_per_cm": null}, "ground_state": {"method": "r²SCAN", "program": "dft", "energy_above_hull_meV_per_atom": 0, "magnetic_order": "none"}, "notes_on_the_results": {"notes": ["This run failed a check, so its figures are only in these notes, as calculated, and aren't given as values. The non-polar structure that was found is so distant that, without a firm path to it, it says little of the polar well.", "No polarisation or barrier is given. The reference is a non-polar structure halfway to the reversed crystal, but it has no gap, or one under 0.15 eV, in r²SCAN (whose gaps are usually too narrow). Each atom is taken straight to a nearby place of its kind in the reversed copy, so routes on which a group turns far, and most on which layers slide, aren't tried.", "Relaxed with its symmetry held, the reference has space group Pbcm, and came out 504 meV per atom above the crystal.", "With its own axes and origin, it has a = 5.917 Å, b = 6.124 Å and c = 6.53 Å, with Ir at 4d (0.247, 0.0445, 0.25), Sb at 4c (0.5596, 0.25, 0) and S at 4d (0.1, 0.3956, 0.25).", "Another reference, in space group Pbcm, lies 517 meV per atom above the crystal. It gives no polarisation, since it has no gap, or one under 0.15 eV, in r²SCAN (whose gaps are usually too narrow).", "The reference lies so high that it says little of how firmly the crystal is polar, and no depth is given for the polar well.", "The search found only far references, which take a large shear, or a shift of over 1.2 Å for some atom or 0.56 Å as a root mean square. A real crystal may well not switch by so long a route."]}, "run_times": {"this_property": ["The learned potential PET-OMat, screening of polarisation-switching paths (12 atoms, 6 paths): 26 s on 4 vCPUs (Intel Xeon).", "r²SCAN relaxation, 2 runs (12 atoms, 54 k-points): 32 s (8 steps) and 47 s (12 steps) on 4 vCPUs (Intel Xeon).", "r²SCAN relaxation, 4 runs (12 atoms): from 11 s (360 k-points, 6 steps) to 23 s (150 k-points, 8 steps) on 16 vCPUs, summing to 69 s.", "r²SCAN single point (12 atoms, 360 k-points): 45 s on 4 vCPUs (Intel Xeon).", "Together these used 28 vCPU-minutes."]}}